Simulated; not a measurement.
{"formula": "SrScIrO6", "space_group": "P312", "property": "magnetic ground state among collinear orders", "method": {"name": "r²SCAN", "program": "The DFT code, and the DFT code for spin–orbit coupling, in r²SCAN's locally collinear form", "known_error": "On oxides and halides that come out as metals without a U in our tests, it told rightly whether a magnet has a net moment or is an antiferromagnet in 25 of 44, and gave moments to 32 of 38 that have no magnetic order. Its competing phases and elements may have used one too. Put on one zero, their energies agreed within 0.13 meV per atom in nine of ten, but about one magnetic run in fifty ended in another state."}, "notes": ["The moments are spins alone, and a site's is that within a sphere whose radius is about 0.4 of its atom's shortest bond. That holds only a third to three quarters of a 4d or 5d ion's spin.", "The values with spin–orbit coupling rest on a further run, with no atom moved and the spins started along c. All the others leave it out.", "The polarisation is averaged over about 0.1 eV.", "Without a U, r²SCAN can turn an insulating oxide or halide with moments into a metal.", "The magnetic orders were compared without spin–orbit coupling, which is strong on Ir, and can change which is lowest.", "r²SCAN can give a metal moments that are too large, or that the real one lacks, and can choose the wrong order."], "caution": "Some of these results are doubtful; see the notes after them.", "values": {"magnetic_order": "ferromagnetic", "kind_of_order_is_decided_in_this_method": true, "net_moment_μB_per_formula_unit": 2.0, "magnetisation_T": 0.18, "site_moments_μB": {"Ir": 0.79, "O": 0.11}, "spin_polarisation_at_fermi_level_percent": 100, "whole_band_gap_of_the_insulating_spin_eV": 1.14, "with_spin_orbit": {"sizes_of_spin_moments_μB": {"Ir": 0.73}, "net_spin_moment_μB_per_formula_unit": 1.85}, "without_it_on_the_same_k_points": {"sizes_of_spin_moments_μB": {"Ir": 0.8}, "net_spin_moment_μB_per_formula_unit": 2.0}, "list_of_orders": [{"order": "parallel spins", "energy_meV_per_magnetic_atom": 0}, {"order": "spins opposed in none of the Ir–Ir pairs at 5.28 Å and 2/3 at 5.30 Å", "energy_meV_per_magnetic_atom": 12.5}, {"order": "spins opposed in half of the Ir–Ir pairs at 5.28 Å and 2/3 at 5.30 Å", "energy_meV_per_magnetic_atom": 13.9}, {"order": "spins opposed in all of the Ir–Ir pairs at 5.28 Å and 2/3 at 5.30 Å", "energy_meV_per_magnetic_atom": 26}]}, "structure": {"cell": {"a": 5.303, "c": 5.278}, "sites": [["Sr", "1a", 0, 0, 0], ["Sc", "1d", "1/3", "2/3", 0.5], ["Ir", "1f", "2/3", "1/3", 0.5], ["O", "6l", 0.3852, 0.0274, 0.7041]], "relaxed_in": "r²SCAN", "starting_structure": "a calculated one from the Alexandria database"}, "ground_state": {"method": "r²SCAN", "program": "The DFT code, and the DFT code for spin–orbit coupling, in r²SCAN's locally collinear form", "energy_above_hull_meV_per_atom": 92}, "notes_on_the_results": {"notes": ["By their coarse meshes of k-points, the list's energies can be several meV off.", "This is the lowest state found from nine collinear starts. The list's distances and energies, per Ir, are from rougher runs with fewer k-points, on the structure relaxed from parallel spins. An order that turns over less often, as with two layers up and two down, lies closer to parallel spins, at +9.2 meV per Ir with the full k-points, but isn't counted as the best other state. The list leaves out further states, from +26 up.", "The Ir ions lie on a symmetry axis and, by a rough count from the net moment, may have their d level partly filled. Uniform strains that split it led to no clearly lower state, but no run started from a Jahn–Teller distortion that alternates from ion to ion. So r²SCAN could have missed a gap that needs such a distortion, or an order of the orbitals or charges.", "It is a half-metal, with its gap in the minority spin.", "With spin–orbit coupling, Ir's spin density can point many ways within each atom, and r²SCAN has no unique form for that. The run with it takes the locally collinear form, which follows the spin's direction at each point. The gap and Ir's spin can depend strongly on that choice, and on the code. The projected form, which is the DFT code's default and takes only the spin along one axis, tends to give narrower gaps, and the multicollinear form wider ones. None is known to be the most accurate.", "The integral of the spin density's size, whatever its direction, is 1.94 μB per formula unit with the coupling and 2.08 without it."]}}